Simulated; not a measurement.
{"formula": "HfTiCoCu", "space_group": "F-43m", "property": "orbital make-up of the electronic states", "method": {"name": "r²SCAN, with Löwdin's projections of the states", "program": "our DFT code", "known_error": "In our tests on 61 crystals, our DFT code and VASP agreed within 0.05 eV on a centre and 1 point on a share nine times in ten, but another choice of orbitals often changes a share by 10 to 60% of itself, and typically moves a centre by 0.1 eV, or by 0.3 for an early metal's d and 0.7 for a metal's p."}, "notes": ["Our DFT code projects the states on free atoms' orbitals, made orthogonal by Löwdin's method, and our own script averages over energy, so counts and shares are approximate.", "A shell's centre is the mean energy of the middle 80% of its filled states, over all its element's atoms, and its marks are the means around their 10% and 90% points. Its count includes its share of the bonds, so a formally empty shell has one too.", "Energies are from the Fermi level, and states are counted down to −12 eV, or −17 for Hf 5d and Ti 3d. A shell may have gaps between its marks, so its centre is a mean and needn't be a level. Weight in a distant band can pull a mark far out, and the centre too.", "Densities of states are of both spins, and are converged to about 5%, except beside narrow peaks and in dips. Those at the Fermi level are averaged over about 0.1 eV, so beside a steep edge they take in its tail.", "The rest of the states lies in shells that aren't named, such as most elements' outer s, or in no orbital, as between the atoms. Most metals' empty p shells aren't projected on, so their neighbours' counts and shares take in part of that weight.", "These states are calculated without spin–orbit coupling, which would split Hf 5d.", "The remaining notes are on the crystal's structure and ground state.", "r²SCAN puts the magnetic metals Cr, Fe and Co too low in energy beside many of their compounds, so one that has been made can seem unstable, most of all where that element is among its competing phases.", "r²SCAN can give a metal moments that are too large, or that the real one lacks, and can choose the wrong order."], "values": {"filled_shells": {"Hf 5d": {"electrons_per_atom": 3.3, "centre_eV": -2.48, "lower_mark_eV": -4.6, "upper_mark_eV": -0.5}, "Ti 3d": {"electrons_per_atom": 2.9, "centre_eV": -1.88, "lower_mark_eV": -4.3, "upper_mark_eV": -0.3}, "Co 3d": {"electrons_per_atom": 7.7, "centre_eV": -2.6, "lower_mark_eV": -4.0, "upper_mark_eV": -1.5}, "Cu 3d": {"electrons_per_atom": 9.6, "centre_eV": -3.63, "lower_mark_eV": -4.3, "upper_mark_eV": -2.4}}, "states_at_the_fermi_level_per_eV_per_atom": 0.45, "mean_states_per_eV_per_atom_in_ranges_from_the_fermi_level": {"−1.5 to 0 eV": 0.69, "−0.3 to 0 eV": 0.63, "0 to 0.3 eV": 0.35, "0 to 1.5 eV": 1.04}, "shares_at_the_fermi_level_percent": {"Ti 3d": 43, "Hf 5d": 26, "Co 3d": 9, "Cu 3d": 5, "the rest": 18}, "states_at_the_fermi_level_per_eV_per_atom_of_its_element": {"Hf 5d": 0.46, "Ti 3d": 0.76, "Co 3d": 0.16, "Cu 3d": 0.097}}, "structure": {"cell": {"a": 6.241}, "sites": [["Hf", "4a", 0, 0, 0], ["Ti", "4b", 0.5, 0.5, 0.5], ["Co", "4c", 0.25, 0.25, 0.25], ["Cu", "4d", 0.75, 0.75, 0.75]], "relaxed_in": "r²SCAN", "starting_structure": "a calculated one from the Alexandria database"}, "ground_state": {"method": "r²SCAN", "program": "our DFT code", "energy_above_hull_meV_per_atom": 78, "magnetic_order": "ferrimagnetic"}, "notes_on_the_results": {"notes": ["Within 1.5 eV of the Fermi level the density of states, per eV and atom and averaged over about 0.1 eV, is highest (1.78) at +0.65 eV. It stays above half of that from +0.38 to +0.78 eV. Within 1.5 eV of the Fermi level it is lowest (0.33) at +0.15 eV."]}, "run_times": {"this_property": ["Our DFT code, r²SCAN single point with density of states (4 atoms, 10×10×10 k-mesh, 18×18×18 k-mesh for the density of states, spin-polarised): 84 s on 4 vCPUs (Intel Xeon)."]}}